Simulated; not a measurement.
{"formula": "Hf3Fe2Zn", "space_group": "P4/mmm", "property": "magnetic ordering temperature, exchange couplings and magnons", "method": {"name": "r²SCAN linear response, with a classical Monte Carlo", "program": "The DFT code and UppASD 6.0.2"}, "notes": ["The spins are turned slightly, with all the electrons free to relax, and the energy is mapped on E = −Σ J e·e over pairs of unit vectors, so a positive J favours parallel spins.", "The model leaves out anisotropy, which can hold a collinear order against a small gain.", "The Curie–Weiss temperature is much rougher than an ordering temperature, and can have the wrong sign where couplings compete.", "A coupling's neighbours are the number of such pairs that an atom of its first site has, on average.", "An element's sites are numbered as they come in the structure.", "The values leave out spin–orbit coupling.", "The remaining notes are on the crystal's structure and ground state.", "r²SCAN puts the magnetic metals Cr, Fe and Co too low in energy beside many of their compounds, so one that has been made can seem unstable, most of all where that element is among its competing phases.", "r²SCAN can give a metal moments that are too large, or that the real one lacks, and can choose the wrong order."], "caution": "Some of these results are doubtful; see the notes after them.", "structure": {"cell": {"a": 3.205, "c": 9.581}, "sites": [["Hf", "1a", 0, 0, 0], ["Hf", "2g", 0, 0, 0.3198], ["Fe", "2h", 0.5, 0.5, 0.1658], ["Zn", "1d", 0.5, 0.5, 0.5]], "relaxed_in": "r²SCAN", "starting_structure": "a calculated one from the Alexandria database"}, "values": {"neel_temperature_K": null, "mean_field_temperature_K": null, "curie_weiss_temperature_K": 636, "model_keeps_the_order": false, "magnon_bandwidth_meV": null, "mean_spins_by_hirshfeld_partitioning_μB": {"Fe": 1.3}, "chief_couplings": [{"pair": "Fe–Fe", "distance_Å": 3.18, "neighbours": 1, "spins": "opposed", "J_meV": 18.2}, {"pair": "Fe–Fe", "distance_Å": 3.21, "neighbours": 4, "spins": "parallel", "J_meV": 28.5}, {"pair": "Fe–Fe", "distance_Å": 4.53, "neighbours": 4, "spins": "parallel", "J_meV": 1.0}, {"pair": "Fe–Fe", "distance_Å": 5.54, "neighbours": 4, "spins": "opposed", "J_meV": -2.9}, {"pair": "Fe–Fe", "distance_Å": 6.41, "neighbours": 4, "spins": "parallel", "J_meV": 10.1}, {"pair": "Fe–Fe", "distance_Å": 6.41, "neighbours": 1, "spins": "parallel", "J_meV": 1.9}, {"pair": "Fe–Fe", "distance_Å": 7.16, "neighbours": 12, "spins": "33% opposed", "J_meV": 0.6}, {"pair": "Fe–Fe", "distance_Å": 7.16, "neighbours": 4, "spins": "parallel", "J_meV": 0.1}]}, "ground_state": {"method": "r²SCAN", "program": "dft", "energy_above_hull_meV_per_atom": 54, "magnetic_order": "antiferromagnetic", "kind_of_order_is_decided_in_this_method": false}, "notes_on_the_results": {"notes": ["In this calculation it is a metal. The moment on Hf2 (0.37 μB) counts as induced, and not as a spin. Induced moments are by Hirshfeld's partitioning. The spins of Fe are given the atoms' own moments, by Hirshfeld's partitioning, since the DFT code's figure for the moment that turns with each is much smaller, or of the other sign. The magnons depend on that choice, and are rough.", "All of one atom's couplings add up to: Fe +164 meV. In such a sum each counts as positive where it favours this order. The model fades them out between 12 and 24 Å, and each sum is of the faded ones, though the chief couplings are given whole.", "Cooled in UppASD, the model ends in a spiral or canted state, 3.6 meV per spin below this order. That gain is 4.2% of the cooled state's energy. In that state the Fe–Fe pairs at 3.18 Å that are opposed in this order have a mean cosine of +0.73, and the Fe–Fe pairs at 5.54 Å that are opposed in this order have a mean cosine of +0.73.", "In a classical Monte Carlo (UppASD) the cooled state orders at 437 K, against 663 K in mean field. Since that state isn't the collinear order that was calculated, neither of its temperatures is given as a value. Couplings from small turns may not hold so far from the calculated order, so they suggest only that turning some spins would lower it.", "The response is on a k-mesh of 675 points, with a smearing of 0.1 eV.", "A metal's distant couplings converge slowly. In our test on 142 metals of up to 16 atoms, by the force theorem, a k-mesh 1.5 times as fine, with the couplings faded out by 36 Å, changed the mean-field temperature by a median 1%. It changed those stiffnesses and magnon speeds that we would give as values by a median 3%, and one in ten by over 14%, and it reversed the order's stability against small turns in 9 of the metals.", "The remaining notes are on the crystal's structure and ground state.", "The magnetic order is undecided, since the lowest states are too close to rank with confidence."]}, "run_times": {"this_property": ["r²SCAN single point (12 atoms, 72 k-points, spin-polarised, light settings): 13 s on 4 vCPUs (AMD EPYC).", "r²SCAN single point with exchange couplings (12 atoms, 675 k-points, spin-polarised): 11 min on 16 vCPUs (Intel Xeon).", "UppASD, classical Heisenberg Monte Carlo temperature scan with the model's ground state (4 spins and 2,394 couplings per cell, supercells of some thousands of spins): 11 min on 4 vCPUs (AMD EPYC).", "Together these used 3.7 vCPU-hours."]}}